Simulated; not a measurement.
{"formula": "FeRhIr", "space_group": "I4mm", "property": "optical response and colour of a metal", "method": {"name": "r²SCAN", "program": "dft", "known_error": "In our tests on 21 metals, its reflectance near 633 nm missed the measured one by 4 percentage points in the median, but by 19 to 28 in copper, TiN and AuAl₂, and in an earlier test by 38 in VN."}, "notes": ["The spectrum is that of independent particles, without local fields or spin–orbit coupling. The free electrons' damping isn't calculated, but taken as 0.1 eV. The transitions between bands are smeared by 0.1 eV, and their lifetimes, which would smooth peaks and dips, are left out.", "A reflectance is a flat surface's at normal incidence, and the colour is that of its mirror reflection in daylight. They and ε are means over polarisations. The film is free-standing and has that mean ε, and the sunlight is AM1.5G. The sphere is far smaller than the wavelength, and a value for a range is a mean over photon energy.", "These are the figures of the magnetic order that is given, and can change much with that order. The plasma energy and colour can be far off if the moments are false.", "The lowest plasmon is taken as the first energy at which ε₁ rises through zero with an ε₂ under 2, or under 5 if that zero is sharp.", "The remaining notes are on the crystal's structure and ground state.", "r²SCAN puts the magnetic metals Cr, Fe and Co too low in energy beside many of their compounds, so one that has been made can seem unstable, most of all where that element is among its competing phases.", "r²SCAN can give a metal moments that are too large, or that the real one lacks, and can choose the wrong order."], "structure": {"cell": {"a": 2.721, "c": 10.856}, "sites": [["Fe", "2a", 0, 0, 0], ["Rh", "2a", 0, 0, 0.337], ["Ir", "2a", 0, 0, 0.6595]], "relaxed_in": "r²SCAN", "starting_structure": "a calculated one from the Alexandria database"}, "values": {"unscreened_plasma_energy_of_free_electrons_eV": 4.71, "polarisation_of_plasmon_and_onset": "across c", "lowest_plasmon_eV": null, "interband_onset_eV": null, "reflectance_percent": {"450 nm": 72, "550 nm": 73, "633 nm": 74, "650 nm": 74}, "permittivity_at_633_nm": {"ε1": -21, "ε2": 39}, "interband_ε2": {"0.5 eV": 175, "0.75 eV": 108, "1 eV": 88, "1.25 eV": 70, "1.5 eV": 58, "2 eV": 37, "3 eV": 18, "5 eV": 6.2}, "plasmonic_quality_−ε1/ε2_at_633_nm": 0.53, "colour_CIELAB": {"L*": 88, "a*": 0, "b*": 1, "C*": 1}, "sunlight_absorbed_by_an_opaque_piece_percent": 25, "daylight_through_a_10_nm_film_percent": 10, "width_of_hyperbolic_range_eV": null, "absorption_of_a_small_sphere_in_water_um2_per_um3": {"400 to 700 nm": 7.8, "700 to 1350 nm": 2.1}, "mean_interband_ε2_from_800_to_2500_nm": 93}, "ground_state": {"method": "r²SCAN", "program": "dft", "energy_above_hull_meV_per_atom": 84, "magnetic_order": "antiferromagnetic"}, "notes_on_the_results": {"notes": ["The free electrons' plasma energy is 4.71 eV (5.1 across c and 3.7 along c). The plasmon is given for light polarised across c, where the crystal conducts best. That polarisation's ε₁ first rises through zero at 9.28 eV, but with an ε₂ of 2.8 that is too damped to count as a plasmon. With such a loss a zero counts only if its width is under a fifth of its energy, and this one's width is 6.23 eV. That polarisation has no plasmon up to 24 eV.", "For light polarised across c, the ε₂ of the transitions between bands is already over 1 at 0.3 eV, the lowest energy that is looked at, so no onset is given.", "At 633 nm, depending on the polarisation, it reflects 72% across c and 76% along c, a contrast of 3 points by the unrounded values.", "The absorption of a small sphere of it in water has no strong, clear peak between 0.5 and 5 eV, but rises to 74 μm² per μm³ by 5 eV. The sphere's plasmon needs ε₁ near −3.5 and a small ε₂.", "Between 0.3 and 8 eV, ε₁ has opposite signs for two polarisations over no range that is 0.05 eV wide, so it isn't hyperbolic.", "The order of its spins splits polarisations that the structure makes alike, so its contrast between polarisations and any hyperbolic range may owe something to that order, and aren't given as values."]}, "run_times": {"this_property": ["r²SCAN single point with independent-particle optics (6 atoms, 1,200 k-points, 600-point k-mesh for the optics, 108 bands, k·p interpolation between the k-points, spin-polarised): 41 s on 16 vCPUs (AMD EPYC)."]}}